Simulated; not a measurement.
{"formula": "ZrO2", "space_group": "Pca2_1", "property": "a dopant's or impurity's charge states, levels and formation energy", "of": {"defect": "interstitial Na"}, "series": ["Guests between the atoms in ZrO2 (Pca2_1)", "Na between the atoms in different crystals"], "results": {"r²SCAN": {"method": {"name": "r²SCAN supercell at one k-point, searched from several starting structures in PBEsol, corrected for its size, and set against HSE06's band edges, with the energies of the states that are stable or nearly so from a larger supercell of 192 atoms", "program": "VASP 6.6.1 for the supercells and the alignment of the band edges, and our DFT code for the host's permittivities, gap in HSE06 and competing phases, with our own scripts for the search, the relaxations and the size correction", "known_error": "As it's run here, against 10 measured levels of interstitials (all in Si or Ge), this method was 0.08 eV off on average, or 7% of the gap (18% at worst), where guessing mid-gap is 27% off. Any that it didn't find in the gap (2) count as at its edge. That passed our mark. The tests of the method as it's run here weren't blind: the calculation, and our rules for which values count, were refined after results on those cases had been seen, though nothing was fitted to them. Formation energies were checked only for 8 interstitial 3d metals in Si, and were 0.43 eV (16%) from measured ones on average, and mostly too low.", "formation_energies": "They are VASP's, all raised by 0.01 eV, which is our DFT code's difference from it on single points at a charge of +1, each with its own elements. That is because VASP's PAW files here are lighter."}, "values": {"host_band_gap_in_HSE06_eV": 5.5, "stable_charges": [1, 0], "further_charges_may_be_stable": true, "transition_levels": [{"charges": "+1/0", "rests_on": "the carrier's orbital in the distorted cell without it, which avoids self-interaction", "above_valence_band_eV": 4.85, "below_conduction_band_eV": 0.65, "kind": "electron localised at the defect"}], "formation_energy_with_fermi_level_at_valence_band_top_eV": {"+1": -0.82, "0": 4.03}, "formation_energy_with_fermi_level_in_mid_gap_eV": 1.93, "growth_for_these_energies": {"favours_the_defect": "most", "chemical_potentials_from_elements_at_0_K_eV": {"Na": -0.15}, "in_equilibrium_with": ["solid Na₂ZrO₃ from the Materials Project", "solid ZrO (structure by analogy)"]}, "unpaired_electrons": {"+1": 0, "0": 1}, "capture_of_a_carrier": {"charge_before": 0, "captures": "hole", "zero_phonon_line_eV": 4.85, "relaxation_energy_eV": 0.98, "mean_phonon_energy_meV": 61, "huang_rhys_factor": 16.2, "classical_barrier_to_nonradiative_capture_eV": 3.79, "emission_peak_if_radiative_eV": 3.87, "emission_width_at_300_K_eV": 0.63}}, "bader_charges": {"method": "Bader's partition of r²SCAN's density in our DFT code, on VASP's structures and spins, in units of e. They are usually much smaller than formal charges.", "by_the_cell's_charge": {"+1": {"guest": 0.81, "nearest_neighbours": [{"element": "O", "count": 6, "mean_charge": -1.37, "in_the_perfect_crystal": -1.35}]}, "−1": {"guest": 0.82, "nearest_neighbours": [{"element": "O", "count": 5, "mean_charge": -1.37, "in_the_perfect_crystal": -1.35}]}}}, "second_code": {"method": "Our DFT code repeated the stable states in r²SCAN as single points on VASP's structures and spins, with its own PAW files and its own energies of the elements. It then searched each for a lower electronic state, with the spin free and the atoms held. The structures, the band edges, any change in a larger supercell and any hydrogen-like estimate are taken from the first calculation, so those aren't checked. For a localised carrier only the closed shell at its structure was repeated, since its energy is taken from that.", "levels_above_valence_band": {"(+1/0)": {"VASP_eV": 4.85, "dft_eV": 4.85, "difference_as_percent_of_the_gap": 0.0}}, "formation_energy_from_the_elements_in_mid_gap": {"VASP_eV": 1.77, "dft_eV": 1.78, "difference_as_percent": 0.4}, "search_by_charge": {"+1": "It found no state more than 0.05 eV lower.", "−1": "It found no state more than 0.05 eV lower."}}}, "HSE06": {"method": {"name": "HSE06 supercell at one k-point, with the atoms relaxed from where r²SCAN left them after a search in PBEsol, and corrected for its size, with r²SCAN's changes of energy in a larger supercell of 192 atoms", "program": "Our DFT code, after the semilocal runs in VASP 6.6.1, with our own scripts for the search, the relaxations and the size correction", "known_error": "As it's run here, against 9 measured levels of interstitials (all in Si or Ge), this method was 0.13 eV off on average, or 12% of the gap (28% at worst), where guessing mid-gap is 26% off. Any that it didn't find in the gap (2) count as at its edge. That missed our pass mark, since it lacked over a fifth of the levels. It gave no value for 1 more. The tests of the method as it's run here weren't blind: the calculation, and our rules for which values count, were refined after results on those cases had been seen, though nothing was fitted to them."}, "values": {"host_band_gap_eV": 5.53, "stable_charges": null, "transition_levels": null}, "second_code": {"method": "For a random sample, VASP repeated this study in HSE06 with its own PAW files, from the same structures of r²SCAN's, which it relaxed. It shares the host's gap, the step from the supercell's k-point to the valence-band top, the permittivity and r²SCAN's changes in a larger supercell. It tried only the spins that r²SCAN had, and made no search for a lower state."}}, "DD-RSH-CAM": {"method": {"name": "DD-RSH-CAM supercell at one k-point, with the atoms relaxed from where r²SCAN left them after a search in PBEsol, and corrected for its size, with r²SCAN's changes of energy in a larger supercell of 192 atoms", "program": "Our DFT code, after the semilocal runs in VASP 6.6.1, with our own scripts for the search, the relaxations and the size correction", "known_error": "As it's run here, against 9 measured levels of interstitials (all in Si or Ge), this method was 0.23 eV off on average, or 20% of the gap (54% at worst), and mostly too high, where guessing mid-gap is 26% off. Any that it didn't find in the gap (2) count as at its edge. That missed our pass mark, since it lacked over a fifth of the levels. It gave no value for 1 more. The tests of the method as it's run here weren't blind: the calculation, and our rules for which values count, were refined after results on those cases had been seen, though nothing was fitted to them."}, "values": {"host_band_gap_eV": 6.48, "stable_charges": null, "transition_levels": null}, "second_code": {"method": "For a random sample, VASP repeated this study in DD-RSH-CAM with its own PAW files, from the same structures of r²SCAN's, which it relaxed. It shares the host's gap, the step from the supercell's k-point to the valence-band top, the permittivity and r²SCAN's changes in a larger supercell. It tried only the spins that r²SCAN had, and made no search for a lower state."}}}, "agreement": "This defect has settled charges or levels only in r²SCAN, so no other functional confirms them.", "formation_energy_from_the_elements_in_mid_gap": {"about": "The guest comes from its element at 0 K, and any atom that it replaces returns to its own, so no compound limits their chemical potentials. The Fermi level is in the middle of HSE06's gap, and each method has its own lowest charge there. The elements have r²SCAN's structures and magnetic orders in each method, but for weak moments and moves worth under 0.05 eV, and any change that r²SCAN found in a larger supercell is added in each. Unless it's noted otherwise, the r²SCAN and rev-vdW-DF2 values are VASP's, shifted by our DFT code's difference from it on single points in r²SCAN. The HSE06 value comes from the same code and supercells as its levels, with no dispersion forces. The rev-vdW-DF2 value comes from single points in VASP on r²SCAN's structures and spins, at each charge within 0.5 eV of the lowest in r²SCAN. HSE06's and rev-vdW-DF2's formation energies haven't been checked against measurements.", "r²SCAN": {"program": "VASP, shifted towards our DFT code", "charge": 1, "energy_eV": 1.78}, "HSE06": {"no_value": "It isn't settled in this method."}, "rev-vdW-DF2": {"program": "VASP, shifted towards our DFT code", "charge": 1, "energy_eV": 2.03}, "agreement": {"on_the_sign": "they agree", "spread_eV": 0.25, "spread_as_percent_of_the_mean_size": 13}}, "explaining_quantities": {"about": "These are for the first supercell, and the charges that came out stable, except those whose energy is only an estimate. Each functional relaxes from the last one's structure, and stops once it's predicted to gain under 8 meV more (16 in r²SCAN, after its first step), so distances may be a few hundredths of an Å off its own minimum, or still the last one's. One k-point can split bonds that should be equal, by as much as 6% for a soft centre in a narrow gap, and so a splitting of that size doesn't show a real distortion. A guest's move off its site may be false too. Orbitals are Kohn–Sham ones at the supercell's one k-point, which misses the band edges, and count from that functional's own valence-band top with no correction for the cell's charge, so they aren't transition levels. The nearest atoms needn't all be bonded.", "host_band_edges_on_r²SCAN's_structure_with_the_mean_potentials_aligned": {"r²SCAN": {"valence_band_top_eV": 0.0, "conduction_band_bottom_eV": 4.39}, "HSE06": {"valence_band_top_eV": -0.73, "conduction_band_bottom_eV": 4.77}}, "host_static_permittivity_in_r²SCAN_principal_values": [21.9, 27.6, 28.1], "r²SCAN": {"moments_and_shares": "within VASP's atomic spheres", "by_charge": {"+1": {"no_atom_moved_in_this_functional": true, "nearest_atoms_Å": {"O": [2.0, 2.06, 2.11, 2.16, 2.27, 2.31]}, "largest_move_of_a_host_atom_Å": 0.36, "the_cell's_moment_μB": 0, "highest_filled_orbital": {"eV": -0.12, "percent_on_the_guest": 0}, "lowest_empty_orbital": {"eV": 4.36, "percent_on_the_guest": 0}}, "0": {"nearest_atoms_Å": {"O": [2.02, 2.07, 2.16, 2.17, 2.31, 2.32]}, "largest_move_of_a_host_atom_Å": 0.36, "percent_of_the_trapped_carrier_on_the_guest": 0}, "-1": {"is_settled": false, "nearest_atoms_Å": {"O": [2.02, 2.06, 2.08, 2.22, 2.35, 2.47]}, "largest_move_of_a_host_atom_Å": 0.68, "the_cell's_moment_μB": 0, "highest_filled_orbital": {"eV": 3.29, "percent_on_the_guest": 0}, "lowest_empty_orbital": {"eV": 4.34, "percent_on_the_guest": 0}}}}, "HSE06": {"moments_and_shares": "Hirshfeld's and Voronoi's, in our DFT code", "by_charge": {"+1": {"is_settled": false, "nearest_atoms_Å": {"O": [2.01, 2.08, 2.12, 2.16, 2.27, 2.3]}, "largest_move_of_a_host_atom_Å": 0.35, "the_cell's_moment_μB": 0, "highest_filled_orbital": {"eV": -0.13, "percent_on_the_guest": 0}, "lowest_empty_orbital": {"eV": 5.52, "percent_on_the_guest": 0}}, "-1": {"is_settled": false, "nearest_atoms_Å": {"O": [2.02, 2.06, 2.08, 2.22, 2.35, 2.49]}, "largest_move_of_a_host_atom_Å": 0.69, "the_cell's_moment_μB": 0, "highest_filled_orbital": {"eV": 3.81, "percent_on_the_guest": 1}, "lowest_empty_orbital": {"eV": 5.48, "percent_on_the_guest": 1}}}}, "DD-RSH-CAM": {"moments_and_shares": "Hirshfeld's and Voronoi's, in our DFT code", "by_charge": {"+1": {"is_settled": false, "nearest_atoms_Å": {"O": [2.0, 2.09, 2.11, 2.16, 2.26, 2.27]}, "largest_move_of_a_host_atom_Å": 0.3, "the_cell's_moment_μB": 0, "highest_filled_orbital": {"eV": -0.14, "percent_on_the_guest": 0}, "lowest_empty_orbital": {"eV": 6.48, "percent_on_the_guest": 0}}, "-1": {"is_settled": false, "nearest_atoms_Å": {"O": [2.03, 2.07, 2.07, 2.2, 2.33, 2.51]}, "largest_move_of_a_host_atom_Å": 0.67, "the_cell's_moment_μB": 0, "highest_filled_orbital": {"eV": 4.22, "percent_on_the_guest": 1}, "lowest_empty_orbital": {"eV": 6.43, "percent_on_the_guest": 1}}}}}, "structure": {"host": {"relaxed_in": "r²SCAN", "relaxed_by": "our DFT code", "cell": {"a": 5.286, "b": 5.072, "c": 5.097}, "sites": [["Zr", "4a", 0.0306, 0.2335, 0], ["O", "4a", 0.1342, 0.4323, 0.3583], ["O", "4a", 0.2294, 0.9637, 0.7512]], "starting_structure": "a calculated one from the Materials Project"}, "defect_in_r²SCAN": {"supercell_vectors_Å": [[10.572, 0.0, 0.0], [5.286, -10.144, 0.0], [5.286, 0.0, -10.195]], "the_16_nearest_atoms_from_the_guest_by_charge_Å": {"+1": [["O", -1.25, 1.02, -1.18], ["O", 1.23, -1.29, 1.05], ["O", 0.81, -1.24, -1.51], ["O", 0.28, 1.47, 1.55], ["O", 1.5, 1.44, -0.92], ["O", -1.44, -1.46, 1.05], ["Zr", -0.55, -0.14, 2.55], ["Zr", 2.61, -0.25, -0.24], ["Zr", -0.25, 2.65, -0.28], ["Zr", -0.2, -2.7, -0.19], ["O", -1.81, -1.52, -1.48], ["O", -2.29, 0.82, 1.59], ["Zr", -2.91, -0.19, -0.22], ["Zr", -0.58, -0.23, -2.86], ["O", 3.03, 0.81, 1.56], ["O", 0.36, 1.44, -3.56]], "0": [["O", -1.2, 1.01, -1.27], ["O", 1.28, -1.37, 0.89], ["O", 0.3, 1.51, 1.51], ["O", 0.82, -1.21, -1.6], ["O", 1.52, 1.45, -0.98], ["O", -1.48, -1.49, 0.99], ["Zr", -0.69, -0.12, 2.54], ["Zr", 2.62, -0.25, -0.32], ["Zr", -0.24, 2.64, -0.33], ["Zr", -0.18, -2.69, -0.26], ["O", -2.27, 0.92, 1.38], ["O", -1.78, -1.53, -1.56], ["Zr", -2.89, -0.18, -0.33], ["Zr", -0.55, -0.23, -2.94], ["O", 3.03, 0.79, 1.5], ["O", 0.87, -1.25, 3.51]], "-1, not settled": [["O", 1.06, 1.32, -1.11], ["O", -1.31, -1.08, 1.16], ["O", -1.15, -0.78, -1.54], ["O", 1.38, -1.28, 1.17], ["O", -0.46, 1.66, 1.59], ["O", 1.69, -1.11, -1.43], ["O", -1.7, 1.75, -0.82], ["Zr", 0.35, 0.03, 2.57], ["Zr", -2.71, 0.0, -0.17], ["Zr", 2.8, 0.1, -0.17], ["Zr", 0.38, 0.03, -2.78], ["Zr", 0.19, -2.86, 0.24], ["Zr", 0.06, 2.87, -0.21], ["O", 2.12, 1.04, 1.65], ["O", -3.14, 0.99, 1.7], ["O", -1.61, -3.33, -0.82]]}}}, "notes": {"on all the methods": ["Charges from +1 to −1 were calculated, in a supercell of 96 atoms whose images lie 10.6 Å apart. There, at one mean-value k-point, away from Γ, VASP relaxed 45 defect structures with PBEsol, and then, with r²SCAN, the best at each charge that the defect held. A relaxation stops, often at its first step in the second functional, once it is predicted to gain under 4 meV more in the first or 8 meV in the second (16 after its first step), and that gain is counted. One that runs out of steps may have up to 50 meV left. The size correction (after Kumagai and Oba) uses a static permittivity of 22 to 28 by axis. Of the structures in PBEsol, 28 began from random places, at charges of +1, 0 and −1, and 13 of these came to no usable end. Where PBEsol left other forms near the best there, the lowest few were relaxed in r²SCAN too. That stage, with its finds carried to nearby charges, lowered the first supercell's own state by 0.12 eV at 0.", "At a charge of −1 the defect has more electrons than its kind usually holds. The extra electrons may be trapped on the host's atoms beside it, and no run shows whether they would be lower if trapped far away.", "Only its likeliest places and some random ones were calculated, so a lower one may have been missed.", "A guest that takes a host atom's site, and leaves that atom between the others, can count as this defect too, but the search often misses such forms. The values aren't compared with those of the two as separate defects, which may cost less.", "Only the nearest neighbours are listed, so longer bonds may be left out.", "Every value leaves out spin–orbit coupling, which in r²SCAN hardly changes the host's gap.", "The host was relaxed with its symmetry kept. On a coarser k-mesh that both codes took, VASP's gap with the supercell's PAW files differs from our DFT code's in HSE06 by +0.004 eV (+0.1%), and in DD-RSH-CAM by +0.013 eV (+0.2%).", "DD-RSH-CAM's share of exact exchange comes from the electronic permittivity in r²SCAN, and wasn't made self-consistent. Fitted to the screening in the random-phase approximation on r²SCAN's bands, its inverse range is 1.49 Å⁻¹.", "The search can still miss a lower structure. In 91 settled defects of a random sample, twelve further random starting structures at each charge that they held lowered the least energy at some Fermi level by over 0.1 eV in 11, in r²SCAN's first supercell. The median of those falls was 0.4 eV (17% of the gap), and the largest 1.9 eV. Counting unstable charges too, 27 of 424 states fell by over 0.1 eV. This record's values include no such further random structures.", "At a charge of 0, the stage with random starts replaced the search's earlier state, for a gain of under 0.5 eV. That earlier state didn't go on to any larger supercell or hybrid, where it could be the lower. ", "To scale any error here, 0.1 eV is 1.8% of this crystal's gap in HSE06. The tests and other runs of ours that the methods' notes cite mostly used earlier builds of the programs."], "on r²SCAN": ["Aligned by the mean electrostatic potential, HSE06's valence-band top lies 0.73 eV below r²SCAN's, and its conduction-band bottom 0.38 eV above r²SCAN's, whose gap is 4.39 eV with the supercell's settings. Unless it is said below, a deep level stays put while those edges move, so its depth changes by that edge's shift.", "With r²SCAN, VASP also relaxed the states that are stable or nearly so in a larger supercell, of 192 atoms whose images lie 14.4 Å apart, and corrected them likewise. That changed their energies by −0.01 eV at +1, +0.03 eV at 0, +0.02 eV at 0 with the electron trapped and +0.01 eV at −1. The results include those changes, while the structures and the relaxation that follows a capture are the first cell's. Any other charge takes the change of the nearest one that was repeated without a trapped carrier. Counting from the valence-band top, the first cell alone gave (+1/0) at 4.82 eV; (0/−1) at 4.91 eV. Not all of that is settled.", "At the level (+1/0) the electron is localised on a pair of Zr that were 3.35 Å apart. Its energy is taken from the orbital that it fills, in the distorted cell with that orbital empty, since r²SCAN would spread it out, and moves with the conduction-band bottom from r²SCAN to HSE06.", "At a charge of +1, it has 6 O at 2.00 to 2.31 Å. At a charge of −1, it has 5 O at 2.02 to 2.35 Å. At a charge of 0 the defect has the localised electron. It is shared by two Zr, which close from 3.35 to 3.14 Å and hold 46% and 23% of its orbital.", "From its element at 0 K, whatever else that would form, it costs 0.15 eV less.", "At a charge of 0 the defect can capture a hole from the valence-band top, which frees 4.85 eV. The atoms then move, by 2.5 amu^½ Å in mass-weighted distance, and give 0.98 eV to phonons, so the emission peaks at 3.87 eV. Of that relaxation, 0.28 eV is the correction for the cell's size, mostly for the ions' polarisation beyond it. The motion and its forces are only those within the cell. By the forces that set off that motion, the phonons' mean energy is 61 meV, and so the Huang–Rhys factor is 16. That makes the band 0.58 eV wide at half its height in the cold, and 0.63 eV at 300 K. The two states' parabolas cross 3.8 eV up, which is the classical barrier to capture without light. Any error in HSE06's gap passes into these energies. Stiff modes rule the phonons' mean energy, so the Huang–Rhys factor is a lower bound. The hole is taken from its band's edge, though by this method it first traps itself in this crystal, by 0.52 eV, which would lower the zero-phonon line by as much. In our tests of an earlier version of this method in GaN, emission peaks were 0.15 to 0.9 eV too low, or 4 to 26% of its gap.", "A charge more negative than 0 would be unusual for this defect, and isn't counted. By this method an electron also traps itself in the perfect crystal, by perhaps 0.28 eV, so no more than the rest of its depth binds it to the defect. Whether a charge more negative than 0 is stable isn't known, since that turns on an energy that this method can't give.", "These numbers aren't settled, and are only for information. With the Fermi level at the valence-band top, the formation energy came out at 8.93 eV at a charge of −1. Counted from the valence-band top, the runs put the level (0/−1) at 4.90 eV.", "O₂ is taken as no richer than at 1000 K and 1 bar, and all else is at 0 K. With the Fermi level less than 0.82 eV above the valence-band top its energy is below zero, so it would form until it had pushed the Fermi level back.", "HSE06 often makes so wide a gap too narrow, by a few tenths of an eV or, in the widest, by over 2 eV, so levels may lie further from one edge or both than is given, and one just inside the true gap may be missed. The edges' error also passes into the formation energies of charged states, and of those with a shallow or localised carrier.", "The chemical potentials rest on energies at 0 K in r²SCAN, by our DFT code, of the elements, the host and any competing phases, each relaxed within its symmetry and searched for lower magnetic states in small cells. Those phases were picked from lists of known and predicted crystals by earlier calculations and learned potentials' estimates, so one may have been missed. Unmeasured cells that seem to be only the host with a little of the guest weren't counted.", "The potentials depend on a compound of which our lists have no measured structure. If it isn't really so stable, the defect would usually cost less.", "Between the charges +1 and −1 this Na's Bader charge changes by only 0.01 e, so the carriers that make that difference probably lie mostly on the host's atoms."], "on HSE06": ["Our DFT code then relaxed the perfect cell and four of the defect's structures in HSE06, on the same lattice. The perfect cell's atoms moved by up to 0.02 Å, which gained 0.05 eV, and the defect's structures were given the same moves beforehand. The valence-band top and the gap of 5.53 eV are HSE06's by our DFT code for the crystal's own cell, whose atoms were relaxed likewise, but on a k-mesh and with its symmetry kept. That widened the gap by 0.03 eV.", "The study in r²SCAN has these doubts. A charge more negative than 0 would be unusual for this defect, and isn't counted. By this method an electron also traps itself in the perfect crystal, by perhaps 0.28 eV, so no more than the rest of its depth binds it to the defect. Whether a charge more negative than 0 is stable isn't known, since that turns on an energy that this method can't give. The hybrid started only from its structures, so a level beside a charge of −1 isn't settled here either.", "At each structure's end our DFT code searched for a lower electronic state, with the net spin free. The atoms were held in that search, so it can miss a state that is lower only once they have moved. For the states that count it found none more than 0.03 eV lower.", "With r²SCAN, VASP also relaxed the states that are stable or nearly so in a larger supercell, of 192 atoms whose images lie 14.4 Å apart, and corrected them likewise. That changed their energies by −0.01 eV at +1, +0.02 eV at 0 and +0.01 eV at −1. HSE06 wasn't run in that cell, and its energies at those charges are given the same changes. Any other charge takes the change of the nearest one that was repeated without a trapped carrier. Where its own electron is spread and not trapped, that state takes the change of the one without it.", "As the Fermi level rises through the gap, the defect's charge seems to go from +1 to −1. (+1/−1) isn't settled, and came out 4.97 eV above the valence-band top and 0.56 eV below the conduction-band bottom. It takes more than one electron at once, but there the charge 0 lies 0.09 eV higher, so near that a negative U isn't shown.", "Counting from the valence-band top, the study from r²SCAN's energies, in HSE06's gap of 5.50 eV on r²SCAN's structure, has (+1/0) at 4.85 eV; (0/−1) at 4.90 eV. That study's energy at a charge of 0 isn't plain r²SCAN's, whose self-interaction tends to spread a carrier. The trapped electron's energy is taken from its orbital, as calculated in the same structure without that carrier. Not all of that study's levels are settled.", "At a charge of +1, it has 6 O at 2.01 to 2.30 Å. At a charge of −1, it has 5 O at 2.02 to 2.35 Å.", "The defect's own relaxation in HSE06 gained 0.02 eV at +1, 0.02 eV at 0 and 0.03 eV at −1. With self-interaction taken out, the study in r²SCAN traps an electron 0.65 eV from the conduction-band bottom, at a charge of 0. Methods can differ by half an eV or more on such a carrier, even on one structure.", "The following capture's numbers are only for information, and aren't settled, since one of its two states isn't counted as stable. At a charge of −1 the defect can capture a hole from the valence-band top, which frees 4.87 eV. The atoms then move, by 8.0 amu^½ Å in mass-weighted distance, and give 1.02 eV to phonons, so the emission peaks at 3.85 eV. Of that relaxation, 0.21 eV is the correction for the cell's size, mostly for the ions' polarisation beyond it. The motion and its forces are only those within the cell. By the forces that set off that motion, the phonons' mean energy is 53 meV, and so the Huang–Rhys factor is 19. That makes the band 0.55 eV wide at half its height in the cold, and 0.62 eV at 300 K. The two states' parabolas cross 3.6 eV up, which is the classical barrier to capture without light. Any error in HSE06's gap passes into these energies. This capture is at the level (0/−1), 4.87 eV above the valence-band top and 0.66 eV below the conduction-band bottom. That isn't among the levels above, since the state at a charge of 0 misses being stable by 0.09 eV where it comes nearest. In that state, with one unpaired electron and 65% of the atoms' spin on two Zr, it has 6 O at 2.02 to 2.32 Å.", "HSE06 often makes so wide a gap too narrow, by a few tenths of an eV or, in the widest, by over 2 eV, so levels may lie further from one edge or both than is given, and one just inside the true gap may be missed."], "on DD-RSH-CAM": ["Our DFT code then relaxed the perfect cell and four of the defect's structures in DD-RSH-CAM, on the same lattice. The perfect cell's atoms moved by up to 0.06 Å, which gained 0.20 eV, and the defect's structures were given the same moves beforehand. The valence-band top and the gap of 6.48 eV are DD-RSH-CAM's by our DFT code for the crystal's own cell, whose atoms were relaxed likewise, but on a k-mesh and with its symmetry kept. That widened the gap by 0.08 eV. DD-RSH-CAM's share of exact exchange falls from 100% at short range to 20% at long range, which is the inverse of the crystal's electronic permittivity, and is half way between at 0.3 Å. Where a band edge is made of d levels whose shell isn't full, DD-RSH-CAM's gap can be far too wide: by 1 to 3 eV in the monoxides from MnO to NiO (Liu et al., 2020, J. Phys.: Condens. Matter 32, 015502). In our tests it is 0.7 eV too wide in TiO₂, whose shell is empty, and in LiCoO₂, whose cobalt has no moment, it is 6.5 eV where HSE06 gives 4.2.", "The study in r²SCAN has these doubts. A charge more negative than 0 would be unusual for this defect, and isn't counted. By this method an electron also traps itself in the perfect crystal, by perhaps 0.28 eV, so no more than the rest of its depth binds it to the defect. Whether a charge more negative than 0 is stable isn't known, since that turns on an energy that this method can't give. The hybrid started only from its structures, so a level beside a charge of −1 isn't settled here either.", "At each structure's end our DFT code searched for a lower electronic state, with the net spin free. The atoms were held in that search, so it can miss a state that is lower only once they have moved. For the states that count it found none more than 0.03 eV lower.", "With r²SCAN, VASP also relaxed the states that are stable or nearly so in a larger supercell, of 192 atoms whose images lie 14.4 Å apart, and corrected them likewise. That changed their energies by −0.01 eV at +1, +0.02 eV at 0 and +0.01 eV at −1. DD-RSH-CAM wasn't run in that cell, and its energies at those charges are given the same changes. Any other charge takes the change of the nearest one that was repeated without a trapped carrier. Where its own electron is spread and not trapped, that state takes the change of the one without it.", "As the Fermi level rises through the gap, the defect's charge seems to go from +1 to −1. (+1/−1) isn't settled, and came out 5.63 eV above the valence-band top and 0.85 eV below the conduction-band bottom. It takes more than one electron at once (negative U), and there the charge 0 lies 0.11 eV higher.", "Counting from the valence-band top, the study from r²SCAN's energies, in HSE06's gap of 5.5 eV, has (+1/0) at 4.85 eV; (0/−1) at 4.90 eV. That puts (+1/0) 0.65 eV and (0/−1) 0.60 eV below HSE06's conduction-band bottom. That study's energy at a charge of 0 isn't plain r²SCAN's, whose self-interaction tends to spread a carrier. The trapped electron's energy is taken from its orbital, as calculated in the same structure without that carrier. Not all of that study's levels are settled.", "At a charge of +1, it has 6 O at 2.00 to 2.27 Å. At a charge of −1, it has 5 O at 2.03 to 2.33 Å.", "The defect's own relaxation in DD-RSH-CAM gained 0.06 eV at +1, 0.08 eV at 0 and 0.10 eV at −1. With self-interaction taken out, the study in r²SCAN traps an electron 0.65 eV from the conduction-band bottom, at a charge of 0. Methods can differ by half an eV or more on such a carrier, even on one structure.", "The following capture's numbers are only for information, and aren't settled, since one of its two states isn't counted as stable. At a charge of −1 the defect can capture a hole from the valence-band top, which frees 5.52 eV. The atoms then move, by 8.0 amu^½ Å in mass-weighted distance, and give 1.00 eV to phonons, so the emission peaks at 4.51 eV. Of that relaxation, 0.21 eV is the correction for the cell's size, mostly for the ions' polarisation beyond it. The motion and its forces are only those within the cell. By the forces that set off that motion, the phonons' mean energy is 54 meV, and so the Huang–Rhys factor is 19. That makes the band 0.55 eV wide at half its height in the cold, and 0.62 eV at 300 K. The two states' parabolas cross 5.1 eV up, which is the classical barrier to capture without light. Any error in DD-RSH-CAM's gap passes into these energies. This capture is at the level (0/−1), 5.52 eV above the valence-band top and 0.96 eV below the conduction-band bottom. That isn't among the levels above, since the state at a charge of 0 misses being stable by 0.11 eV where it comes nearest. In that state, with one unpaired electron and 65% of the atoms' spin on two Zr, it has 6 O at 2.02 to 2.31 Å."]}, "run_times": ["HSE06 single point, with a search for lower states, in our DFT code (96 atoms): 16 s on one H200.", "HSE06 relaxation, with a search for lower states, in our DFT code (96 atoms): 32 s on one H200.", "HSE06 band edges of the host in our DFT code (12 atoms): 16 s on 16 vCPUs (AMD EPYC).", "HSE06 relaxation of the host's own cell in our DFT code (12 atoms): 37 s on 8 vCPUs (AMD EPYC).", "HSE06 band edges of the host in our DFT code (12 atoms): 73 s on 8 vCPUs (Intel Xeon).", "HSE06 relaxation, with a search for lower states, in our DFT code, 5 runs (97 atoms): 846 to 2,412 s each on 8 vCPUs (AMD EPYC, Intel Xeon).", "DD-RSH-CAM single point, with a search for lower states, in our DFT code (96 atoms): 27 s on one H200.", "DD-RSH-CAM relaxation, with a search for lower states, in our DFT code (96 atoms): 19 s on one H200.", "DD-RSH-CAM band edges of the host in our DFT code (12 atoms): 26 s on 16 vCPUs (AMD EPYC).", "DD-RSH-CAM relaxation of the host's own cell in our DFT code (12 atoms): 79 s on 8 vCPUs (AMD EPYC).", "DD-RSH-CAM band edges of the host in our DFT code (12 atoms): 36 s on 8 vCPUs (AMD EPYC).", "DD-RSH-CAM relaxation, with a search for lower states, in our DFT code, 5 runs (97 atoms): 1,249 to 3,830 s each on 8 vCPUs (AMD EPYC, Intel Xeon).", "HSE06 single point, with a search for lower states, in our DFT code (97 atoms): 549 s on 8 vCPUs (AMD EPYC).", "DD-RSH-CAM single point, with a search for lower states, in our DFT code (97 atoms): 812 s on 8 vCPUs (AMD EPYC).", "HSE06 single point of a reference in our DFT code (1 atoms): 18 s on 8 vCPUs (AMD EPYC).", "r²SCAN single point, with a search for lower states, in our DFT code, 4 runs (96 to 97 atoms): 63 to 313 s each on 8 vCPUs (Intel Xeon).", "r²SCAN single point of a reference in our DFT code (1 atoms): 4 s on 8 vCPUs (AMD EPYC)."]}